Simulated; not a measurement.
{"formula": "Ti2GeSi3", "space_group": "Pmmn", "property": "relaxed structure and formation energy", "method": {"name": "r²SCAN", "program": "dft", "known_error": "On alloys and other crystals with few anions or none in our tests, it missed measured formation enthalpies by 0.05 eV per atom and volumes by 1.5% on average. Its competing phases and elements may have used one too. Put on one zero, their energies agreed within 0.13 meV per atom in nine of ten, but about one magnetic run in fifty ended in another state."}, "notes": ["A learned potential took the relaxation's first steps, and DFT finished it. No distortion of lower symmetry was looked for, except any that an order of spins or orbitals brings, so the crystal may be unstable against one.", "The hull is built from a list of measured and predicted phases of these elements, in the same method. Most of those were relaxed by a learned potential and then loosely by DFT, which in a few left the potential's cell as it was.", "In our tests the cohesive energies of 22 transition metals missed by 0.4 eV per atom on average, and a compound carries its elements' errors in proportion.", "The states at the Fermi level are averaged over about 0.1 eV.", "A label such as Ti1 counts that element's sites, in the structure's order.", "The formation energy is relative to ω-Ti (lower in r²SCAN than its usual form), diamond Ge and diamond Si.", "The TiSi₂ in the mixture lies 23 meV per atom below its usual form, which is in space group Fddd (COD 1532210).", "Our list of phases has no other structure of this formula, so none was compared."], "structure": {"origin_choice": 2, "cell": {"a": 3.553, "b": 3.582, "c": 13.816}, "sites": [["Ti", "2a", 0.25, 0.25, 0.1443], ["Ti", "2b", 0.25, 0.75, 0.3567], ["Ge", "2a", 0.25, 0.25, 0.8074], ["Si", "2a", 0.25, 0.25, 0.4999], ["Si", "2b", 0.25, 0.75, 0], ["Si", "2b", 0.25, 0.75, 0.6856]], "relaxed_in": "r²SCAN", "before_relaxation": {"source": "an ordered model of a disordered alloy, made by putting other elements into a structure from the Materials Project or the Crystallography Open Database and relaxing it with the learned potential PET-OMat", "space_group": "Pmmn", "origin_choice": 2, "cell": {"a": 3.583, "b": 3.606, "c": 13.827}, "sites": [["Ti", "2a", 0.25, 0.25, 0.144], ["Ti", "2b", 0.25, 0.75, 0.3564], ["Ge", "2a", 0.25, 0.25, 0.8082], ["Si", "2a", 0.25, 0.25, 0.4995], ["Si", "2b", 0.25, 0.75, 0.0004], ["Si", "2b", 0.25, 0.75, 0.6853]]}}, "values": {"formation_energy_eV_per_atom": -0.5, "energy_above_hull_meV_per_atom": 38, "cohesive_energy_eV_per_atom": 5.04, "band_gap_eV": 0.0, "states_at_fermi_level_per_eV_per_atom": 0.22, "unenhanced_sommerfeld_coefficient_mJ_per_K2_per_mol_of_atoms": 0.51, "density_g_per_cm3": 4.77, "volume_Å3_per_atom": 14.65, "magnetic_order": "none", "dimensions_of_bonding": 3, "is_polar": false, "nearest_neighbours_Å": {"Ge–Si": 2.46, "Si–Si": 2.52, "Ti–Si": 2.59, "Ti–Ge": 2.61}, "neighbours": {"Ti1": "4 Ge at 2.61 Å, 6 Si (2 at 2.67, 2 at 2.68 and 2 at 2.95 Å) and 2 Ti at 3.44 Å", "Ti2": "8 Si (4 at 2.59, 2 at 2.66 and 2 at 2.67 Å), 2 Ge at 2.88 Å and 2 Ti at 3.44 Å", "Ge": "2 Si at 2.46 Å and 6 Ti (4 at 2.61 and 2 at 2.88 Å)", "Si1": "4 Si at 2.52 Å and 4 Ti (2 at 2.66 and 2 at 2.67 Å)", "Si2": "4 Si at 2.52 Å and 4 Ti (2 at 2.67 and 2 at 2.68 Å)", "Si3": "2 Ge at 2.46 Å and 6 Ti (4 at 2.59 and 2 at 2.95 Å)"}, "shortest_distances_of_other_pairs_Å": {"Ge–Ge": 3.55}, "lowest_mixture_of_other_formulas": [{"formula": "TiSi2", "space_group": "Cmcm", "share_of_atoms": 0.5, "formation_energy_eV_per_atom": -0.547, "structure_is_from": "the Materials Project"}, {"formula": "TiSi", "space_group": "Pnma", "share_of_atoms": 0.333, "formation_energy_eV_per_atom": -0.796, "structure_is_from": "the Materials Project"}, {"formula": "Ge", "share_of_atoms": 0.167}], "energy_above_that_mixture_meV_per_atom": 38}, "notes_on_the_results": {"notes": ["No lower state came from starting with parallel spins.", "Its electrons could fill whole bands, but these overlap the next by at least 1.09 eV."]}, "run_times": {"relaxation_and_ground_state": ["The learned potential PET-MAD, first guess at the structure, which DFT may not use (12 atoms): 10 s on 4 vCPUs (Intel Xeon).", "r²SCAN single point, 5 runs (12 atoms): from 7 s (50 k-points, spin-polarised) to 17 s (504 k-points) on 4 vCPUs (AMD EPYC), summing to 58 s.", "r²SCAN relaxation, 2 runs (12 atoms): 9 s (224 k-points, 6 steps) and 11 s (504 k-points, 5 steps) on 16 vCPUs (AMD EPYC).", "r²SCAN single point with band energies (12 atoms, 256 k-points, bands at 240 k-points): 12 s on 16 vCPUs (AMD EPYC).", "Together these used 13 vCPU-minutes."]}}